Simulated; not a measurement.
{"material": "amorphous NbScO₄ on GaN", "family": "amorphous insulators on GaN and silicon carbide", "design": {"channel": "GaN", "host": "Sc", "guest": "Nb", "share": 0.5, "nitrogen": 0}, "what": "one periodic stack of amorphous NbScO₄ and GaN(0001), with two interfaces", "formula": "Ga120Nb18Sc18H18N120O81", "method": "Quenched from the melt with the learned potential PET-MAD, and partly relaxed in r²SCAN with the channel's inner planes held. The barriers use this stack's line-up, HSE06 edges for the channel, and dielectric-dependent PBE0 edges for the vibrating glass. The channel is two mirrored halves, whose backs are capped with hydrogen and face each other across a gap.", "check_against_measurements": {"summary": "Barriers for holes were compared with 18 photoemission values from three groups, mostly of simple oxides on GaN. A change of insulator within one group's values was 0.63 eV off, against 1.03 eV for predicting no change, but among the metal oxides alone it was hardly better than predicting no change. Barriers for electrons failed the same check (1.6 eV off, no better than no change), and oxynitrides, the interface's own dipole and the other properties are unchecked.", "properties": {"barrier for holes": {"bar": "missed, with an error in a change of 0.63 eV, where 0.5 was allowed and predicting no change gives 1.03", "least_change_taken_as_resolved": "0.65 eV"}}, "failed": {"barrier for electrons": "an error in a change of 1.63 eV, against a bar of 0.50 and 1.60 for predicting no change"}}, "known_limit": "Against 12 measured cases on GaN and SiC, ten of this method's conduction edges were within about 0.8 eV, as often high as low. MgO's was about 3 eV too low, and that of an oxide of Al and Ti 1.5 eV too high. So a change in the barrier for electrons between insulators was no better than predicting none.", "caveats": ["By our own rule, a cell is partly crystallised if its cations' strongest Bragg peak is over half a perfect crystal's. Glassy ones have 0.15 to 0.4 of it, and some lie between.", "The hybrid's gaps of these glasses can miss those of real films by about 2 eV either way. Silica's is 9.9 eV against a measured 8.9 (Afanas'ev and Stesmans, 2000), and MgO's barriers on GaN are 2.3 eV for holes and 0.1 for electrons, against a measured 1.2 and 2.8 (Supardan and colleagues, 2019)."], "quench_ps": 13.8, "partly_crystallised": false, "strongest_bragg_peak_of_the_cations": 0.277, "barriers_ev": {"electrons": 1.18, "holes": 1.198}, "r2scan_gap_at_one_k_point_ev": 2.265, "largest_force_left_ev_angstrom": 0.024, "structure_from_learned_potential": {"lattice_angstrom": [[9.567, 5.524, 0.0], [-9.567, 5.524, 0.0], [0.0, 0.0, 46.933]], "sites_fractional": [["Ga", 0.9966, 0.5013, 0.5987], ["Ga", 0.1644, 0.837, 0.5969], ["Ga", 0.9975, 0.0011, 0.5974], ["Ga", 0.1636, 0.3374, 0.5984], ["Ga", 0.333, 0.6708, 0.5947], ["Ga", 0.332, 0.1687, 0.5973], ["Ga", 0.4947, 0.497, 0.596], ["Ga", 0.665, 0.8333, 0.5975], ["Ga", 0.4967, 0.0039, 0.5965], ["Ga", 0.6655, 0.3387, 0.5972], ["Ga", 0.8324, 0.671, 0.5993], ["Ga", 0.8286, 0.1657, 0.5986], ["N", 0.1626, 0.6679, 0.5844], ["N", 0.3307, 0.0018, 0.5831], ["N", 0.1645, 0.1707, 0.5853], ["N", 0.3291, 0.5013, 0.5832], ["N", 0.4996, 0.8379, 0.5836], ["N", 0.4974, 0.3328, 0.5829], ["N", 0.6651, 0.6658, 0.5845], ["N", 0.8315, 0.9999, 0.5839], ["N", 0.6636, 0.1708, 0.5841], ["N", 0.8349, 0.5058, 0.5847], ["N", 0.997, 0.8344, 0.5839], ["N", 0.9954, 0.3343, 0.5849], ["Ga", 0.1653, 0.6666, 0.5424], ["Ga", 0.3332, 0.0003, 0.542], ["Ga", 0.1665, 0.1673, 0.5429], ["Ga", 0.3326, 0.4994, 0.5419], ["Ga", 0.5006, 0.8344, 0.542], ["Ga", 0.4999, 0.3329, 0.542], ["Ga", 0.6672, 0.6667, 0.5427], ["Ga", 0.8332, 0.0001, 0.5426], ["Ga", 0.6666, 0.1674, 0.5426], ["Ga", 0.8339, 0.5012, 0.5428], ["Ga", 0.9991, 0.8331, 0.5425], ["Ga", 0.9991, 0.3334, 0.543], ["N", 0.0, 0.5, 0.5288], ["N", 0.1667, 0.8333, 0.5288], ["N", 0.0, 0.0, 0.5288], ["N", 0.1667, 0.3333, 0.5288], ["N", 0.3333, 0.6667, 0.5288], ["N", 0.3333, 0.1667, 0.5288], ["N", 0.5, 0.5, 0.5288], ["N", 0.6667, 0.8333, 0.5288], ["N", 0.5, 0.0, 0.5288], ["N", 0.6667, 0.3333, 0.5288], ["N", 0.8333, 0.6667, 0.5288], ["N", 0.8333, 0.1667, 0.5288], ["Ga", 0.0, 0.5, 0.4871], ["Ga", 0.1667, 0.8333, 0.4871], ["Ga", 0.0, 0.0, 0.4871], ["Ga", 0.1667, 0.3333, 0.4871], ["Ga", 0.3333, 0.6667, 0.4871], ["Ga", 0.3333, 0.1667, 0.4871], ["Ga", 0.5, 0.5, 0.4871], ["Ga", 0.6667, 0.8333, 0.4871], ["Ga", 0.5, 0.0, 0.4871], ["Ga", 0.6667, 0.3333, 0.4871], ["Ga", 0.8333, 0.6667, 0.4871], ["Ga", 0.8333, 0.1667, 0.4871], ["N", 0.1667, 0.6667, 0.4735], ["N", 0.3333, 1.0, 0.4735], ["N", 0.1667, 0.1667, 0.4735], ["N", 0.3333, 0.5, 0.4735], ["N", 0.5, 0.8333, 0.4735], ["N", 0.5, 0.3333, 0.4735], ["N", 0.6667, 0.6667, 0.4735], ["N", 0.8333, 1.0, 0.4735], ["N", 0.6667, 0.1667, 0.4735], ["N", 0.8333, 0.5, 0.4735], ["N", 0.0, 0.8333, 0.4735], ["N", 1.0, 0.3333, 0.4735], ["Ga", 0.1667, 0.6667, 0.4318], ["Ga", 0.3333, 1.0, 0.4318], ["Ga", 0.1667, 0.1667, 0.4318], ["Ga", 0.3333, 0.5, 0.4318], ["Ga", 0.5, 0.8333, 0.4318], ["Ga", 0.5, 0.3333, 0.4318], ["Ga", 0.6667, 0.6667, 0.4318], ["Ga", 0.8333, 1.0, 0.4318], ["Ga", 0.6667, 0.1667, 0.4318], ["Ga", 0.8333, 0.5, 0.4318], ["Ga", 0.0, 0.8333, 0.4318], ["Ga", 1.0, 0.3333, 0.4318], ["N", 0.0, 0.5, 0.4182], ["N", 0.1667, 0.8333, 0.4182], ["N", 0.0, 0.0, 0.4182], ["N", 0.1667, 0.3333, 0.4182], ["N", 0.3333, 0.6667, 0.4182], ["N", 0.3333, 0.1667, 0.4182], ["N", 0.5, 0.5, 0.4182], ["N", 0.6667, 0.8333, 0.4182], ["N", 0.5, 0.0, 0.4182], ["N", 0.6667, 0.3333, 0.4182], ["N", 0.8333, 0.6667, 0.4182], ["N", 0.8333, 0.1667, 0.4182], ["Ga", 0.0, 0.5, 0.3765], ["Ga", 0.1667, 0.8333, 0.3765], ["Ga", 0.0, 0.0, 0.3765], ["Ga", 0.1667, 0.3333, 0.3765], ["Ga", 0.3333, 0.6667, 0.3765], ["Ga", 0.3333, 0.1667, 0.3765], ["Ga", 0.5, 0.5, 0.3765], ["Ga", 0.6667, 0.8333, 0.3765], ["Ga", 0.5, 0.0, 0.3765], ["Ga", 0.6667, 0.3333, 0.3765], ["Ga", 0.8333, 0.6667, 0.3765], ["Ga", 0.8333, 0.1667, 0.3765], ["N", 0.1667, 0.6667, 0.3628], ["N", 0.3333, 1.0, 0.3628], ["N", 0.1667, 0.1667, 0.3628], ["N", 0.3333, 0.5, 0.3628], ["N", 0.5, 0.8333, 0.3628], ["N", 0.5, 0.3333, 0.3628], ["N", 0.6667, 0.6667, 0.3628], ["N", 0.8333, 1.0, 0.3628], ["N", 0.6667, 0.1667, 0.3628], ["N", 0.8333, 0.5, 0.3628], ["N", 0.0, 0.8333, 0.3628], ["N", 1.0, 0.3333, 0.3628], ["H", 0.3333, 1.0, 0.3411], ["H", 0.1667, 0.1667, 0.3411], ["H", 0.3333, 0.5, 0.3411], ["H", 0.5, 0.8333, 0.3411], ["H", 0.6667, 0.6667, 0.3411], ["H", 0.6667, 0.1667, 0.3411], ["H", 0.8333, 0.5, 0.3411], ["H", 0.0, 0.8333, 0.3411], ["H", 1.0, 0.3333, 0.3411], ["Ga", 0.0002, 0.5014, 0.0004], ["Ga", 0.1689, 0.8365, 0.0031], ["Ga", 0.9999, 0.9972, 0.9989], ["Ga", 0.1727, 0.3363, 0.9988], ["Ga", 0.3345, 0.6702, 0.002], ["Ga", 0.3309, 0.1642, 0.9997], ["Ga", 0.5017, 0.5013, 0.999], ["Ga", 0.6664, 0.8318, 0.9994], ["Ga", 0.5012, 0.003, 0.001], ["Ga", 0.666, 0.3343, 0.0018], ["Ga", 0.8334, 0.6667, 0.9979], ["Ga", 0.8338, 0.1677, 0.9992], ["N", 0.1666, 0.6669, 0.0148], ["N", 0.336, 0.0035, 0.0148], ["N", 0.1642, 0.1651, 0.0132], ["N", 0.3369, 0.504, 0.0138], ["N", 0.5027, 0.8369, 0.0138], ["N", 0.4968, 0.3325, 0.0134], ["N", 0.6674, 0.6659, 0.0136], ["N", 0.8339, 0.0006, 0.0124], ["N", 0.6697, 0.1691, 0.0146], ["N", 0.8343, 0.5017, 0.0135], ["N", 0.9982, 0.8311, 0.0139], ["N", 0.003, 0.3345, 0.0121], ["Ga", 0.1666, 0.6664, 0.0559], ["Ga", 0.3343, 0.0013, 0.0559], ["Ga", 0.1661, 0.1662, 0.0548], ["Ga", 0.3341, 0.5001, 0.0552], ["Ga", 0.501, 0.8341, 0.0554], ["Ga", 0.4991, 0.3333, 0.0551], ["Ga", 0.6669, 0.6663, 0.0548], ["Ga", 0.8336, 0.0001, 0.0546], ["Ga", 0.6675, 0.1671, 0.0556], ["Ga", 0.8338, 0.5011, 0.0551], ["Ga", 0.9987, 0.8327, 0.0553], ["Ga", 0.0007, 0.3333, 0.0546], ["N", 0.0, 0.5, 0.069], ["N", 0.1667, 0.8333, 0.069], ["N", 0.0, 0.0, 0.069], ["N", 0.1667, 0.3333, 0.069], ["N", 0.3333, 0.6667, 0.069], ["N", 0.3333, 0.1667, 0.069], ["N", 0.5, 0.5, 0.069], ["N", 0.6667, 0.8333, 0.069], ["N", 0.5, 0.0, 0.069], ["N", 0.6667, 0.3333, 0.069], ["N", 0.8333, 0.6667, 0.069], ["N", 0.8333, 0.1667, 0.069], ["Ga", 0.0, 0.5, 0.1107], ["Ga", 0.1667, 0.8333, 0.1107], ["Ga", 0.0, 0.0, 0.1107], ["Ga", 0.1667, 0.3333, 0.1107], ["Ga", 0.3333, 0.6667, 0.1107], ["Ga", 0.3333, 0.1667, 0.1107], ["Ga", 0.5, 0.5, 0.1107], ["Ga", 0.6667, 0.8333, 0.1107], ["Ga", 0.5, 0.0, 0.1107], ["Ga", 0.6667, 0.3333, 0.1107], ["Ga", 0.8333, 0.6667, 0.1107], ["Ga", 0.8333, 0.1667, 0.1107], ["N", 0.1667, 0.6667, 0.1243], ["N", 0.3333, 1.0, 0.1243], ["N", 0.1667, 0.1667, 0.1243], ["N", 0.3333, 0.5, 0.1243], ["N", 0.5, 0.8333, 0.1243], ["N", 0.5, 0.3333, 0.1243], ["N", 0.6667, 0.6667, 0.1243], ["N", 0.8333, 1.0, 0.1243], ["N", 0.6667, 0.1667, 0.1243], ["N", 0.8333, 0.5, 0.1243], ["N", 0.0, 0.8333, 0.1243], ["N", 1.0, 0.3333, 0.1243], ["Ga", 0.1667, 0.6667, 0.166], ["Ga", 0.3333, 1.0, 0.166], ["Ga", 0.1667, 0.1667, 0.166], ["Ga", 0.3333, 0.5, 0.166], ["Ga", 0.5, 0.8333, 0.166], ["Ga", 0.5, 0.3333, 0.166], ["Ga", 0.6667, 0.6667, 0.166], ["Ga", 0.8333, 1.0, 0.166], ["Ga", 0.6667, 0.1667, 0.166], ["Ga", 0.8333, 0.5, 0.166], ["Ga", 0.0, 0.8333, 0.166], ["Ga", 1.0, 0.3333, 0.166], ["N", 0.0, 0.5, 0.1797], ["N", 0.1667, 0.8333, 0.1797], ["N", 0.0, 0.0, 0.1797], ["N", 0.1667, 0.3333, 0.1797], ["N", 0.3333, 0.6667, 0.1797], ["N", 0.3333, 0.1667, 0.1797], ["N", 0.5, 0.5, 0.1797], ["N", 0.6667, 0.8333, 0.1797], ["N", 0.5, 0.0, 0.1797], ["N", 0.6667, 0.3333, 0.1797], ["N", 0.8333, 0.6667, 0.1797], ["N", 0.8333, 0.1667, 0.1797], ["Ga", 0.0, 0.5, 0.2214], ["Ga", 0.1667, 0.8333, 0.2214], ["Ga", 0.0, 0.0, 0.2214], ["Ga", 0.1667, 0.3333, 0.2214], ["Ga", 0.3333, 0.6667, 0.2214], ["Ga", 0.3333, 0.1667, 0.2214], ["Ga", 0.5, 0.5, 0.2214], ["Ga", 0.6667, 0.8333, 0.2214], ["Ga", 0.5, 0.0, 0.2214], ["Ga", 0.6667, 0.3333, 0.2214], ["Ga", 0.8333, 0.6667, 0.2214], ["Ga", 0.8333, 0.1667, 0.2214], ["N", 0.1667, 0.6667, 0.235], ["N", 0.3333, 1.0, 0.235], ["N", 0.1667, 0.1667, 0.235], ["N", 0.3333, 0.5, 0.235], ["N", 0.5, 0.8333, 0.235], ["N", 0.5, 0.3333, 0.235], ["N", 0.6667, 0.6667, 0.235], ["N", 0.8333, 1.0, 0.235], ["N", 0.6667, 0.1667, 0.235], ["N", 0.8333, 0.5, 0.235], ["N", 0.0, 0.8333, 0.235], ["N", 1.0, 0.3333, 0.235], ["H", 0.3333, 1.0, 0.2567], ["H", 0.1667, 0.1667, 0.2567], ["H", 0.3333, 0.5, 0.2567], ["H", 0.5, 0.8333, 0.2567], ["H", 0.6667, 0.6667, 0.2567], ["H", 0.6667, 0.1667, 0.2567], ["H", 0.8333, 0.5, 0.2567], ["H", 0.0, 0.8333, 0.2567], ["H", 1.0, 0.3333, 0.2567], ["Nb", 0.9495, 0.8545, 0.6659], ["O", 0.5862, 0.535, 0.6842], ["O", 0.6871, 0.6496, 0.9101], ["O", 0.8317, 0.8916, 0.6875], ["Nb", 0.5241, 0.4775, 0.8087], ["O", 0.6735, 0.4064, 0.8049], ["Sc", 0.5638, 0.5472, 0.7269], ["Sc", 0.1451, 0.9725, 0.9356], ["Nb", 0.055, 0.8588, 0.7846], ["O", 0.4425, 0.0611, 0.7347], ["O", 0.1935, 0.8496, 0.9641], ["O", 0.6911, 0.7554, 0.735], ["O", 0.7937, 0.1353, 0.6358], ["O", 0.444, 0.163, 0.6833], ["O", 0.5859, 0.55, 0.7717], ["O", 0.6328, 0.5538, 0.8439], ["Sc", 0.8339, 0.5062, 0.6632], ["O", 0.1797, 0.1703, 0.9136], ["O", 0.9178, 0.7045, 0.8022], ["O", 0.5189, 0.0376, 0.9624], ["O", 0.9661, 0.6912, 0.8612], ["O", 0.6377, 0.8145, 0.6361], ["O", 0.3517, 0.1666, 0.6363], ["O", 0.5393, 0.8678, 0.7407], ["O", 0.2142, 0.325, 0.8597], ["O", 0.8083, 0.9901, 0.9114], ["Nb", 0.4509, 0.7724, 0.8335], ["O", 0.4063, 0.5933, 0.7371], ["Sc", 0.1638, 0.1859, 0.8273], ["O", 0.781, 0.1692, 0.7967], ["O", 0.0421, 0.3083, 0.9038], ["O", 0.0003, 0.9845, 0.7723], ["O", 0.3337, 0.6906, 0.9621], ["Sc", 0.5187, 0.6374, 0.6599], ["Sc", 0.8162, 0.5586, 0.8354], ["O", 0.3647, 0.6053, 0.8605], ["Nb", 0.5649, 0.2348, 0.7191], ["O", 0.4958, 0.3346, 0.9179], ["Sc", 0.5134, 0.3479, 0.6598], ["O", 0.6243, 0.8108, 0.8531], ["O", 0.8145, 0.174, 0.9597], ["Nb", 0.6657, 0.1787, 0.9422], ["O", 0.1774, 0.8687, 0.6357], ["Nb", 0.7121, 0.9287, 0.7183], ["O", 0.7989, 0.3804, 0.851], ["O", 0.5028, 0.9547, 0.8485], ["O", 0.1124, 0.7772, 0.9155], ["Nb", 0.3633, 0.6958, 0.7122], ["O", 0.2638, 0.7474, 0.8374], ["O", 0.4917, 0.3401, 0.7303], ["Nb", 0.2196, 0.4579, 0.8831], ["Nb", 0.1803, 0.5269, 0.6567], ["Nb", 0.6626, 0.2397, 0.7906], ["O", 0.4648, 0.8279, 0.7945], ["Nb", 0.3345, 0.3097, 0.9361], ["O", 0.8476, 0.6873, 0.64], ["Sc", 0.3198, 0.9518, 0.8297], ["O", 0.4851, 0.0948, 0.7968], ["O", 0.0038, 0.5133, 0.6405], ["O", 0.2218, 0.6254, 0.909], ["O", 0.9906, 0.9253, 0.9044], ["O", 0.3646, 0.3083, 0.8116], ["Nb", 0.8793, 0.341, 0.881], ["O", 0.3203, 0.6628, 0.6349], ["Sc", 0.5611, 0.6442, 0.8785], ["Sc", 0.0416, 0.8963, 0.8636], ["O", 0.4776, 0.9938, 0.6373], ["O", 0.8171, 0.6599, 0.9588], ["Sc", 0.6398, 0.9661, 0.883], ["O", 0.8414, 0.0691, 0.7431], ["O", 0.6645, 0.3351, 0.9622], ["O", 0.1525, 0.6115, 0.6941], ["O", 0.2634, 0.7566, 0.7368], ["O", 0.3238, 0.5397, 0.683], ["Sc", 0.1525, 0.7116, 0.8759], ["O", 0.8349, 0.1563, 0.8721], ["O", 0.2336, 0.8728, 0.7884], ["O", 0.0075, 0.0626, 0.8587], ["O", 0.9542, 0.6836, 0.6887], ["O", 0.9931, 0.9624, 0.9601], ["O", 0.6903, 0.0566, 0.6959], ["O", 0.2299, 0.9268, 0.868], ["O", 0.5326, 0.7802, 0.9047], ["Sc", 0.4021, 0.9198, 0.764], ["O", 0.1339, 0.9401, 0.686], ["Sc", 0.4797, 0.6675, 0.9393], ["O", 0.7045, 0.3654, 0.6913], ["Nb", 0.8762, 0.0618, 0.783], ["O", 0.5314, 0.789, 0.6891], ["O", 0.9898, 0.9786, 0.6368], ["Sc", 0.5682, 0.7371, 0.773], ["O", 0.5034, 0.496, 0.9589], ["O", 0.0223, 0.5365, 0.9609], ["O", 0.3209, 0.8715, 0.6877], ["O", 0.8, 0.3768, 0.9128], ["O", 0.6754, 0.3844, 0.6353], ["Nb", 0.1303, 0.7811, 0.7086], ["Nb", 0.3294, 0.9987, 0.659], ["O", 0.6936, 0.2756, 0.7522], ["Sc", 0.679, 0.4898, 0.934], ["O", 0.6111, 0.1008, 0.9067], ["Nb", 0.9827, 0.11, 0.8957], ["O", 0.3657, 0.4851, 0.9098], ["O", 0.032, 0.1968, 0.8029], ["O", 0.2203, 0.3492, 0.9613], ["O", 0.3097, 0.1514, 0.9598], ["O", 0.4699, 0.6158, 0.81], ["O", 0.1496, 0.3685, 0.6376], ["O", 0.655, 0.8069, 0.9604], ["O", 0.1364, 0.9842, 0.8212], ["Nb", 0.1679, 0.684, 0.9426], ["O", 0.065, 0.4914, 0.8681], ["Sc", 0.8155, 0.8238, 0.9352], ["Sc", 0.6485, 0.9871, 0.6562], ["O", 0.7406, 0.8891, 0.7941], ["O", 0.4652, 0.4729, 0.6343], ["O", 0.0613, 0.8072, 0.7427]]}, "structure_after_r2scan": {"lattice_angstrom": [[9.567, 5.524, 0.0], [-9.567, 5.524, 0.0], [0.0, 0.0, 46.933]], "sites_fractional": [["Ga", 0.9976, 0.5, 0.599], ["Ga", 0.1642, 0.8359, 0.5973], ["Ga", 0.9977, 1.0, 0.5976], ["Ga", 0.1638, 0.3358, 0.5983], ["Ga", 0.3326, 0.6696, 0.5949], ["Ga", 0.3323, 0.167, 0.5974], ["Ga", 0.4948, 0.496, 0.596], ["Ga", 0.6652, 0.8319, 0.5973], ["Ga", 0.4966, 0.0021, 0.5968], ["Ga", 0.6659, 0.3374, 0.5975], ["Ga", 0.8331, 0.6695, 0.5992], ["Ga", 0.8277, 0.1636, 0.5987], ["N", 0.1625, 0.6673, 0.5844], ["N", 0.3307, 0.0002, 0.5833], ["N", 0.1649, 0.1693, 0.5853], ["N", 0.3293, 0.5003, 0.5833], ["N", 0.4996, 0.8365, 0.5836], ["N", 0.4979, 0.3317, 0.5831], ["N", 0.6655, 0.6644, 0.5844], ["N", 0.8319, 0.9987, 0.5839], ["N", 0.6631, 0.1693, 0.5842], ["N", 0.8353, 0.5043, 0.5848], ["N", 0.9973, 0.8336, 0.584], ["N", 0.9953, 0.3328, 0.585], ["Ga", 0.1652, 0.6666, 0.5426], ["Ga", 0.3332, 0.0001, 0.5422], ["Ga", 0.1665, 0.1672, 0.543], ["Ga", 0.3325, 0.4994, 0.542], ["Ga", 0.5006, 0.8344, 0.5421], ["Ga", 0.5, 0.3327, 0.5421], ["Ga", 0.6673, 0.6666, 0.5427], ["Ga", 0.8334, 0.0001, 0.5427], ["Ga", 0.6664, 0.1672, 0.5427], ["Ga", 0.834, 0.5011, 0.543], ["Ga", 0.9992, 0.833, 0.5426], ["Ga", 0.9991, 0.3332, 0.5431], ["N", 0.0, 0.5, 0.5288], ["N", 0.1667, 0.8333, 0.5288], ["N", 0.0, 0.0, 0.5288], ["N", 0.1667, 0.3333, 0.5288], ["N", 0.3333, 0.6667, 0.5288], ["N", 0.3333, 0.1667, 0.5288], ["N", 0.5, 0.5, 0.5288], ["N", 0.6667, 0.8333, 0.5288], ["N", 0.5, 0.0, 0.5288], ["N", 0.6667, 0.3333, 0.5288], ["N", 0.8333, 0.6667, 0.5288], ["N", 0.8333, 0.1667, 0.5288], ["Ga", 0.0, 0.5, 0.4871], ["Ga", 0.1667, 0.8333, 0.4871], ["Ga", 0.0, 0.0, 0.4871], ["Ga", 0.1667, 0.3333, 0.4871], ["Ga", 0.3333, 0.6667, 0.4871], ["Ga", 0.3333, 0.1667, 0.4871], ["Ga", 0.5, 0.5, 0.4871], ["Ga", 0.6667, 0.8333, 0.4871], ["Ga", 0.5, 0.0, 0.4871], ["Ga", 0.6667, 0.3333, 0.4871], ["Ga", 0.8333, 0.6667, 0.4871], ["Ga", 0.8333, 0.1667, 0.4871], ["N", 0.1667, 0.6667, 0.4735], ["N", 0.3333, 1.0, 0.4735], ["N", 0.1667, 0.1667, 0.4735], ["N", 0.3333, 0.5, 0.4735], ["N", 0.5, 0.8333, 0.4735], ["N", 0.5, 0.3333, 0.4735], ["N", 0.6667, 0.6667, 0.4735], ["N", 0.8333, 1.0, 0.4735], ["N", 0.6667, 0.1667, 0.4735], ["N", 0.8333, 0.5, 0.4735], ["N", 0.0, 0.8333, 0.4735], ["N", 1.0, 0.3333, 0.4735], ["Ga", 0.1667, 0.6667, 0.4318], ["Ga", 0.3333, 1.0, 0.4318], ["Ga", 0.1667, 0.1667, 0.4318], ["Ga", 0.3333, 0.5, 0.4318], ["Ga", 0.5, 0.8333, 0.4318], ["Ga", 0.5, 0.3333, 0.4318], ["Ga", 0.6667, 0.6667, 0.4318], ["Ga", 0.8333, 1.0, 0.4318], ["Ga", 0.6667, 0.1667, 0.4318], ["Ga", 0.8333, 0.5, 0.4318], ["Ga", 0.0, 0.8333, 0.4318], ["Ga", 1.0, 0.3333, 0.4318], ["N", 0.0, 0.5, 0.4182], ["N", 0.1667, 0.8333, 0.4182], ["N", 0.0, 0.0, 0.4182], ["N", 0.1667, 0.3333, 0.4182], ["N", 0.3333, 0.6667, 0.4182], ["N", 0.3333, 0.1667, 0.4182], ["N", 0.5, 0.5, 0.4182], ["N", 0.6667, 0.8333, 0.4182], ["N", 0.5, 0.0, 0.4182], ["N", 0.6667, 0.3333, 0.4182], ["N", 0.8333, 0.6667, 0.4182], ["N", 0.8333, 0.1667, 0.4182], ["Ga", 0.0, 0.5, 0.3765], ["Ga", 0.1667, 0.8333, 0.3765], ["Ga", 0.0, 0.0, 0.3765], ["Ga", 0.1667, 0.3333, 0.3765], ["Ga", 0.3333, 0.6667, 0.3765], ["Ga", 0.3333, 0.1667, 0.3765], ["Ga", 0.5, 0.5, 0.3765], ["Ga", 0.6667, 0.8333, 0.3765], ["Ga", 0.5, 0.0, 0.3765], ["Ga", 0.6667, 0.3333, 0.3765], ["Ga", 0.8333, 0.6667, 0.3765], ["Ga", 0.8333, 0.1667, 0.3765], ["N", 0.1667, 0.6667, 0.3628], ["N", 0.3333, 1.0, 0.3628], ["N", 0.1667, 0.1667, 0.3628], ["N", 0.3333, 0.5, 0.3628], ["N", 0.5, 0.8333, 0.3628], ["N", 0.5, 0.3333, 0.3628], ["N", 0.6667, 0.6667, 0.3628], ["N", 0.8333, 1.0, 0.3628], ["N", 0.6667, 0.1667, 0.3628], ["N", 0.8333, 0.5, 0.3628], ["N", 0.0, 0.8333, 0.3628], ["N", 1.0, 0.3333, 0.3628], ["H", 0.3333, 1.0, 0.3411], ["H", 0.1667, 0.1667, 0.3411], ["H", 0.3333, 0.5, 0.3411], ["H", 0.5, 0.8333, 0.3411], ["H", 0.6667, 0.6667, 0.3411], ["H", 0.6667, 0.1667, 0.3411], ["H", 0.8333, 0.5, 0.3411], ["H", 0.0, 0.8333, 0.3411], ["H", 1.0, 0.3333, 0.3411], ["Ga", 0.0017, 0.5002, 0.0004], ["Ga", 0.1702, 0.8342, 0.0031], ["Ga", 0.0015, 0.9953, 0.9988], ["Ga", 0.1741, 0.3344, 0.9988], ["Ga", 0.3364, 0.6691, 0.0021], ["Ga", 0.3317, 0.1621, 0.0], ["Ga", 0.5029, 0.4992, 0.9995], ["Ga", 0.6674, 0.83, 0.9993], ["Ga", 0.5027, 0.0026, 0.0009], ["Ga", 0.6683, 0.3323, 0.0016], ["Ga", 0.8348, 0.6654, 0.9987], ["Ga", 0.8352, 0.1657, 0.9994], ["N", 0.1683, 0.6652, 0.0149], ["N", 0.3371, 0.0016, 0.0148], ["N", 0.1654, 0.1636, 0.0133], ["N", 0.338, 0.5024, 0.0138], ["N", 0.5043, 0.8363, 0.0137], ["N", 0.4987, 0.3305, 0.0133], ["N", 0.6684, 0.6645, 0.0138], ["N", 0.8353, 0.9985, 0.0123], ["N", 0.6714, 0.1677, 0.0147], ["N", 0.8359, 0.5001, 0.0136], ["N", 0.0003, 0.8301, 0.0141], ["N", 0.0045, 0.3331, 0.0121], ["Ga", 0.1667, 0.6662, 0.056], ["Ga", 0.3344, 0.001, 0.0559], ["Ga", 0.1661, 0.1659, 0.0548], ["Ga", 0.3342, 0.5, 0.0552], ["Ga", 0.5013, 0.8342, 0.0553], ["Ga", 0.4994, 0.3331, 0.0551], ["Ga", 0.6669, 0.6662, 0.055], ["Ga", 0.8337, 0.9997, 0.0545], ["Ga", 0.6676, 0.1668, 0.0556], ["Ga", 0.8339, 0.5009, 0.0552], ["Ga", 0.9991, 0.8327, 0.0553], ["Ga", 0.0008, 0.3331, 0.0545], ["N", 0.0, 0.5, 0.069], ["N", 0.1667, 0.8333, 0.069], ["N", 0.0, 0.0, 0.069], ["N", 0.1667, 0.3333, 0.069], ["N", 0.3333, 0.6667, 0.069], ["N", 0.3333, 0.1667, 0.069], ["N", 0.5, 0.5, 0.069], ["N", 0.6667, 0.8333, 0.069], ["N", 0.5, 0.0, 0.069], ["N", 0.6667, 0.3333, 0.069], ["N", 0.8333, 0.6667, 0.069], ["N", 0.8333, 0.1667, 0.069], ["Ga", 0.0, 0.5, 0.1107], ["Ga", 0.1667, 0.8333, 0.1107], ["Ga", 0.0, 0.0, 0.1107], ["Ga", 0.1667, 0.3333, 0.1107], ["Ga", 0.3333, 0.6667, 0.1107], ["Ga", 0.3333, 0.1667, 0.1107], ["Ga", 0.5, 0.5, 0.1107], ["Ga", 0.6667, 0.8333, 0.1107], ["Ga", 0.5, 0.0, 0.1107], ["Ga", 0.6667, 0.3333, 0.1107], ["Ga", 0.8333, 0.6667, 0.1107], ["Ga", 0.8333, 0.1667, 0.1107], ["N", 0.1667, 0.6667, 0.1243], ["N", 0.3333, 1.0, 0.1243], ["N", 0.1667, 0.1667, 0.1243], ["N", 0.3333, 0.5, 0.1243], ["N", 0.5, 0.8333, 0.1243], ["N", 0.5, 0.3333, 0.1243], ["N", 0.6667, 0.6667, 0.1243], ["N", 0.8333, 1.0, 0.1243], ["N", 0.6667, 0.1667, 0.1243], ["N", 0.8333, 0.5, 0.1243], ["N", 0.0, 0.8333, 0.1243], ["N", 1.0, 0.3333, 0.1243], ["Ga", 0.1667, 0.6667, 0.166], ["Ga", 0.3333, 1.0, 0.166], ["Ga", 0.1667, 0.1667, 0.166], ["Ga", 0.3333, 0.5, 0.166], ["Ga", 0.5, 0.8333, 0.166], ["Ga", 0.5, 0.3333, 0.166], ["Ga", 0.6667, 0.6667, 0.166], ["Ga", 0.8333, 1.0, 0.166], ["Ga", 0.6667, 0.1667, 0.166], ["Ga", 0.8333, 0.5, 0.166], ["Ga", 0.0, 0.8333, 0.166], ["Ga", 1.0, 0.3333, 0.166], ["N", 0.0, 0.5, 0.1797], ["N", 0.1667, 0.8333, 0.1797], ["N", 0.0, 0.0, 0.1797], ["N", 0.1667, 0.3333, 0.1797], ["N", 0.3333, 0.6667, 0.1797], ["N", 0.3333, 0.1667, 0.1797], ["N", 0.5, 0.5, 0.1797], ["N", 0.6667, 0.8333, 0.1797], ["N", 0.5, 0.0, 0.1797], ["N", 0.6667, 0.3333, 0.1797], ["N", 0.8333, 0.6667, 0.1797], ["N", 0.8333, 0.1667, 0.1797], ["Ga", 0.0, 0.5, 0.2214], ["Ga", 0.1667, 0.8333, 0.2214], ["Ga", 0.0, 0.0, 0.2214], ["Ga", 0.1667, 0.3333, 0.2214], ["Ga", 0.3333, 0.6667, 0.2214], ["Ga", 0.3333, 0.1667, 0.2214], ["Ga", 0.5, 0.5, 0.2214], ["Ga", 0.6667, 0.8333, 0.2214], ["Ga", 0.5, 0.0, 0.2214], ["Ga", 0.6667, 0.3333, 0.2214], ["Ga", 0.8333, 0.6667, 0.2214], ["Ga", 0.8333, 0.1667, 0.2214], ["N", 0.1667, 0.6667, 0.235], ["N", 0.3333, 1.0, 0.235], ["N", 0.1667, 0.1667, 0.235], ["N", 0.3333, 0.5, 0.235], ["N", 0.5, 0.8333, 0.235], ["N", 0.5, 0.3333, 0.235], ["N", 0.6667, 0.6667, 0.235], ["N", 0.8333, 1.0, 0.235], ["N", 0.6667, 0.1667, 0.235], ["N", 0.8333, 0.5, 0.235], ["N", 0.0, 0.8333, 0.235], ["N", 1.0, 0.3333, 0.235], ["H", 0.3333, 1.0, 0.2567], ["H", 0.1667, 0.1667, 0.2567], ["H", 0.3333, 0.5, 0.2567], ["H", 0.5, 0.8333, 0.2567], ["H", 0.6667, 0.6667, 0.2567], ["H", 0.6667, 0.1667, 0.2567], ["H", 0.8333, 0.5, 0.2567], ["H", 0.0, 0.8333, 0.2567], ["H", 1.0, 0.3333, 0.2567], ["Nb", 0.9604, 0.8503, 0.6649], ["O", 0.5932, 0.5264, 0.6842], ["O", 0.685, 0.6433, 0.9114], ["O", 0.8409, 0.88, 0.6873], ["Nb", 0.5354, 0.4691, 0.8087], ["O", 0.6821, 0.4009, 0.8047], ["Sc", 0.5725, 0.5392, 0.7273], ["Sc", 0.1495, 0.9644, 0.9358], ["Nb", 0.0643, 0.8493, 0.7846], ["O", 0.4539, 0.0526, 0.7336], ["O", 0.1946, 0.8417, 0.9642], ["O", 0.6987, 0.7463, 0.7346], ["O", 0.7885, 0.129, 0.6357], ["O", 0.4482, 0.158, 0.6832], ["O", 0.595, 0.5433, 0.7715], ["O", 0.6403, 0.5433, 0.8444], ["Sc", 0.836, 0.5006, 0.6635], ["O", 0.1834, 0.162, 0.9134], ["O", 0.9284, 0.6953, 0.8025], ["O", 0.5223, 0.037, 0.9624], ["O", 0.9738, 0.6805, 0.8618], ["O", 0.6381, 0.8109, 0.6358], ["O", 0.3512, 0.1621, 0.6363], ["O", 0.5521, 0.8628, 0.7409], ["O", 0.2187, 0.3124, 0.8601], ["O", 0.8138, 0.9819, 0.9114], ["Nb", 0.4556, 0.7594, 0.8331], ["O", 0.4135, 0.5853, 0.7367], ["Sc", 0.1743, 0.1761, 0.8273], ["O", 0.7936, 0.1631, 0.7958], ["O", 0.0449, 0.2968, 0.9032], ["O", 0.0095, 0.974, 0.7726], ["O", 0.3375, 0.6845, 0.9622], ["Sc", 0.5307, 0.6345, 0.6603], ["Sc", 0.825, 0.5484, 0.8357], ["O", 0.3695, 0.5943, 0.8605], ["Nb", 0.5734, 0.229, 0.719], ["O", 0.4978, 0.3258, 0.919], ["Sc", 0.511, 0.3412, 0.6593], ["O", 0.6291, 0.7992, 0.8531], ["O", 0.8157, 0.1656, 0.9599], ["Nb", 0.6711, 0.1738, 0.9417], ["O", 0.1723, 0.8646, 0.6363], ["Nb", 0.7232, 0.922, 0.7182], ["O", 0.8065, 0.3683, 0.8501], ["O", 0.508, 0.9429, 0.8481], ["O", 0.1252, 0.7743, 0.9151], ["Nb", 0.3716, 0.6875, 0.7119], ["O", 0.27, 0.7375, 0.8369], ["O", 0.4972, 0.3308, 0.7306], ["Nb", 0.2222, 0.4463, 0.883], ["Nb", 0.1824, 0.5215, 0.6567], ["Nb", 0.6751, 0.2341, 0.7908], ["O", 0.4695, 0.8153, 0.7941], ["Nb", 0.3346, 0.3008, 0.9363], ["O", 0.851, 0.6835, 0.6397], ["Sc", 0.3294, 0.9428, 0.8295], ["O", 0.4986, 0.0877, 0.7964], ["O", 0.0052, 0.5084, 0.6404], ["O", 0.2245, 0.6134, 0.9094], ["O", 0.9962, 0.9158, 0.9042], ["O", 0.3761, 0.3007, 0.812], ["Nb", 0.8857, 0.327, 0.8804], ["O", 0.3148, 0.6604, 0.6347], ["Sc", 0.5649, 0.6329, 0.8783], ["Sc", 0.0493, 0.8861, 0.8631], ["O", 0.4747, 0.9873, 0.6373], ["O", 0.819, 0.6565, 0.9597], ["Sc", 0.6433, 0.9552, 0.8827], ["O", 0.8551, 0.0605, 0.7428], ["O", 0.6736, 0.3326, 0.9622], ["O", 0.1586, 0.6028, 0.6946], ["O", 0.2744, 0.7513, 0.7363], ["O", 0.333, 0.5376, 0.6819], ["Sc", 0.1605, 0.7025, 0.8759], ["O", 0.8409, 0.1419, 0.8713], ["O", 0.2443, 0.867, 0.7877], ["O", 0.0144, 0.0511, 0.858], ["O", 0.964, 0.6789, 0.6877], ["O", 0.9967, 0.9577, 0.9601], ["O", 0.7033, 0.0499, 0.6958], ["O", 0.2378, 0.9174, 0.8676], ["O", 0.5341, 0.7715, 0.9042], ["Sc", 0.4137, 0.9132, 0.7637], ["O", 0.1429, 0.9368, 0.6866], ["Sc", 0.4828, 0.6606, 0.9388], ["O", 0.7154, 0.3577, 0.6921], ["Nb", 0.8875, 0.0553, 0.7828], ["O", 0.5405, 0.7844, 0.6891], ["O", 0.9937, 0.9778, 0.6368], ["Sc", 0.5794, 0.7307, 0.773], ["O", 0.5058, 0.49, 0.9596], ["O", 0.0259, 0.5319, 0.961], ["O", 0.3278, 0.8644, 0.6869], ["O", 0.8077, 0.3599, 0.9122], ["O", 0.6754, 0.3773, 0.6359], ["Nb", 0.1389, 0.7739, 0.7085], ["Nb", 0.3287, 0.9946, 0.6596], ["O", 0.7003, 0.2681, 0.7524], ["Sc", 0.6748, 0.4865, 0.9362], ["O", 0.6155, 0.0892, 0.9067], ["Nb", 0.9866, 0.0979, 0.8948], ["O", 0.368, 0.4753, 0.9101], ["O", 0.0436, 0.1888, 0.8027], ["O", 0.2231, 0.343, 0.9615], ["O", 0.3105, 0.1447, 0.9603], ["O", 0.4814, 0.6081, 0.8104], ["O", 0.1534, 0.3639, 0.6376], ["O", 0.6565, 0.8015, 0.9605], ["O", 0.1454, 0.974, 0.8211], ["Nb", 0.1728, 0.677, 0.9426], ["O", 0.0715, 0.4815, 0.8677], ["Sc", 0.819, 0.8191, 0.9357], ["Sc", 0.6456, 0.9802, 0.6563], ["O", 0.7503, 0.8834, 0.7942], ["O", 0.4691, 0.471, 0.6343], ["O", 0.0691, 0.7969, 0.7423]]}, "definitions": "The barrier for holes is the channel's valence edge less the insulator's, and that for electrons is the insulator's conduction edge less the channel's. By our own rule, the glass's valence edge passes over one filled level for every 20 anions, which in oxides usually puts it 0.2 to 0.7 eV under the highest, and with nitrogen can put it further. Its conduction edge passes over up to as many empty levels that are spread over fewer than ten atoms.", "run_times": ["r²SCAN and HSE06 on the channel's crystal (4 atoms): 11 s on 16 vCPUs (Intel Xeon).", "melt, quench and vibrations of the glass with PET-MAD, 6 runs (102 atoms): 2,188 to 2,890 s each on 4 vCPUs (AMD EPYC).", "r²SCAN relaxation of the glass in the DFT code, 6 runs (102 atoms): 242 to 482 s each on 16 vCPUs (AMD EPYC).", "levels of the glass in the DFT code, once with HSE06 and twice with dielectric-dependent PBE0, 6 runs (102 atoms): 262 to 445 s each on 16 vCPUs (AMD EPYC, Intel Xeon).", "melt and quench of the insulator on the channel with PET-MAD, 10 runs (285 atoms): 1,416 to 2,450 s each on 16 vCPUs (AMD EPYC).", "r²SCAN relaxation of the stack in the DFT code, 10 runs (375 atoms): 530 to 1,144 s each on 16 vCPUs (AMD EPYC, Intel Xeon)."]}